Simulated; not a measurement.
{"formula": "FeAs2", "space_group": "Pnnm", "property": "point defect", "of": {"defect": "Fe vacancy"}, "method": {"name": "HSE06 supercell at one k-point, with the atoms held where r²SCAN left them after a search in PBEsol, and corrected for its size", "program": "VASP 6.6.1, with our DFT code for the band gap and the permittivities, and pydefect 0.10.1 for the correction"}, "notes": ["Charges from +2 to −2 were calculated, in a supercell of 48 atoms whose images lie 9.8 Å apart. There, at one mean-value k-point, away from Γ, VASP relaxed 16 defect structures with PBEsol, and then, with r²SCAN, the best at each charge that the defect held. A relaxation stops, often at its first step in the second functional, once it is predicted to gain under 4 meV more in the first or 8 meV in the second, and that gain is counted. One that runs out of steps may have up to 50 meV left. The size correction (after Kumagai and Oba) uses a static permittivity of 31 to 42 by axis.", "HSE06 may make the gap of a non-magnetic compound of Fe far too wide, as it does pyrite's by over 1 eV, so levels may lie nearer one edge or both than is given."], "caution": "Some of these results are doubtful; see the notes after them.", "structure": {"cell": {"a": 5.25, "b": 5.966, "c": 2.873}, "sites": [["Fe", "2a", 0, 0, 0], ["As", "4g", 0.1787, 0.363, 0]], "relaxed_in": "r²SCAN", "starting_structure": "a measured one from the Crystallography Open Database"}, "values": {"host_band_gap_eV": 1.31}, "ground_state": {"method": "r²SCAN", "program": "our DFT code", "energy_above_hull_meV_per_atom": 0, "magnetic_order": "none"}, "notes_on_the_results": {"notes": ["VASP then ran HSE06 on four of the defect's structures and on the perfect cell, with the atoms held. Those are the states that were stable in r²SCAN or might become so, and the hybrid hasn't tested any other charge. The valence-band top is the perfect cell's highest level, moved by r²SCAN's step from its k-point to the true top, and the gap of 1.3 eV is HSE06's by our DFT code.", "The study in r²SCAN has these doubts. The energy at a charge of +2 turns on whether one of its orbitals shifts with a band edge from r²SCAN to HSE06, so neither that nor its levels are settled. A separate search, for the crystal's doping limits, found this defect lower, with a formation energy at the valence-band top of 0.79 eV at a charge of +3 and 2.62 eV at −1. So which charges are stable isn't settled, nor is any level or energy that this undercuts. Two or more of the vacancy's holes can bond the anions around it in many ways, and the search began from few of those. In our tests on cations' vacancies a wider one lowered some states by over 1 eV, and changed the stable charges of 25 of 38, mostly by adding a positive one low in the gap. So at the charges that hold that many holes the energy may be too high, and a stable charge or a level may be missing or wrong. Whether a charge more positive than +1 is stable isn't known, since that turns on an energy that this method can't give. The hybrid ran only on its structures, so a level beside a charge of +3, 0 and −1 isn't settled here either.", "As the Fermi level rises through the gap, the defect's charge seems to go from +1 to −1. (+1/−1) isn't settled: at a charge of 0, a further electron may well be held like the one before it, but this method can't show by how much. Whatever that state's energy, the charges +1 and −1 cross 1.27 eV above the valence-band top and 0.04 eV below the conduction-band bottom, so the donor level is at least that deep. The charge of −1 may not be stable at all, since the state at a charge of 0 may lie lower.", "Counting from the valence-band top, the study from r²SCAN's energies, in the same gap, has (+2/+1) at 0.32 eV; (+1/0) at 0.39 eV; (0/−1) at 0.89 eV. Not all of that study's levels are settled.", "At a charge of −1, with one unpaired electron, its 6 nearest As (at first 2.36 Å away) move by up to 0.1 Å outwards and 0.1 Å inwards, and its 2 nearest Fe (at first 2.87 Å away) move about 0.05 Å outwards. At a charge of +1, with one unpaired electron, its 6 nearest As (at first 2.36 Å away) move by up to 0.2 Å outwards and 0.1 Å inwards, and its 2 nearest Fe (at first 2.87 Å away) move by under 0.05 Å on average.", "At a charge of +1, HSE06 leaves a force of 1.4 eV/Å, net of any in the perfect cell, on an atom, so that state might gain up to some tenths of an eV by relaxing.", "At a charge of +1 and −1 the host's own atoms have taken moments in the hybrid, which the runs without spin lack. That can make it far too stable, so these levels and energies can't be trusted. This method has missed carriers that trap themselves on low-spin Co in its oxides, so it may miss one on Fe here, and a level near a band edge may in truth be deeper.", "These further numbers aren't settled. By HSE06's own states, at +2, +1, 0 and −1, (+1/0) lies 2.38 eV inside the conduction band. A level so far inside a band says little of the defect, since one of its two states is then far from the lowest at its charge.", "In r²SCAN another spin lay about as low at a charge of 0. The hybrid wasn't run with that spin, so such a charge may be more stable than it seems here.", "The remaining notes are on the crystal's structure and ground state.", "At its size, the gap in r²SCAN is typically 20 to 40% too narrow, by our tests, and can be under half the real one."], "on_the_method": {"known_error": "This sort of defect wasn't checked systematically, but donors' levels deeper than 0.1 eV were 0.3 eV from measured ones on average, and anion vacancies' 0.5 eV."}}, "run_times": {"this_property": ["Our DFT code, r²SCAN single point (6 atoms, 108 k-points): 5 s on 4 vCPUs (AMD EPYC).", "Our DFT code, HSE06 single point with band energies (6 atoms, 250 k-points, bands at 5 k-points): 1.9 min on 16 vCPUs (AMD EPYC).", "Our DFT code, r²SCAN single point with band energies (6 atoms, 250 k-points, bands at 4 k-points): 8 s on 4 vCPUs (AMD EPYC).", "Our DFT code, r²SCAN DFPT Γ-point phonons, permittivity and Born charges with their ground state (6 atoms, 440 k-points, further k-points of its own for the field's response): 33 s on 16 vCPUs (AMD EPYC).", "pydefect, finite-size charge corrections, 20 runs: 2 to 3 s each on 4 vCPUs (AMD EPYC), summing to 47 s.", "Its runs, timed or not, include those on the perfect crystal, and the semilocal search for the defect's structures."]}}